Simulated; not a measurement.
{"title": "HBr splitting its H–Br bond, from starts over Hf and O, on hydroxylated monoclinic HfO₂(-111), with 2.3 terminal OH and 2.3 bridging OH per nm²", "sort": "an etchant's dissociation", "process": "chemical etching, by neutral molecules or atoms in a vacuum, with no ions, light or solvent", "equation": "the surface + HBr(g) → Br (on 1 Hf) + H (on 1 O), with the surface's H120–O123 formed, and O117–H120 parted", "notation": "A star marks an atom that is bound to the rest of the solid, a dot a dangling bond, and (g) one molecule or atom in the gas.", "surface": "hydroxylated monoclinic HfO₂(-111), with 2.3 terminal OH and 2.3 bridging OH per nm².", "molecules": ["HBr, hydrogen bromide"], "series": [{"series": "A molecule parts over two of the surface's atoms (the proton's relay: none; the surface: hydroxylated monoclinic HfO₂(-111), with 2.3 terminal OH and 2.3 bridging OH per nm²; the atoms to which its halves are drawn: Hf and O)", "what_changes": "the etchant", "here": "HBr"}, {"series": "A molecule parts over two of the surface's atoms (the etchant: HBr; the proton's relay: none; the atoms to which its halves are drawn: a cation and O)", "what_changes": "the surface and its site", "here": "hydroxylated monoclinic HfO₂(-111), with 2.3 terminal OH and 2.3 bridging OH per nm²; Hf and O"}], "method": {"slab": "The slab was cut from the bulk crystal, with 3 trilayers, of which the lowest is held. Water was split on it, at places that were sought with the learned potential PET-MAD and ranked in r²SCAN+rVV10. Its back has the same ending, which is held too. For this record DFT relaxed all but the 45 held atoms of the slab's 126 (Hf₃₆H₁₂O₇₈), in a periodic cell of 11.87 by 12.09 Å at 114° (1.31 nm²) that is 27.5 Å high.", "dft": "Plane-wave PAW DFT, with a cutoff of 540 eV (around which the plane waves fade out), the Γ point alone, Gaussian smearing of 0.01 eV and a dipole correction. Each gas is one molecule in a box, at the same cutoff. Structures were converged on r²SCAN+rVV10's own forces, to 0.03 eV/Å unless a doubt says otherwise, by our optimiser, in which a learned potential only chooses the next point. Each energy is then a single point with a search for lower electronic states, magnetic ones included. The values in HSE06-D3(BJ), rev-vdW-DF2, RPBE and ωB97M-V are such single points on r²SCAN+rVV10's structures, and not those methods' own minima or saddles. RPBE has no dispersion term, so can put a state that dispersion binds, as it does a large adsorbed molecule, far too high.", "search": "Paths were searched with the potential PET-MAD (PET-MAD-S 1.6, learned from r²SCAN without spin), with D3(BJ) added. From 8 choices of reacting atoms it relaxed 184 poses with the bonds half made, tried to climb from 14 of them to saddles, and drove the bonds from 16 other starts, and found 17 paths, repeats included. The choices were of these sorts: over two bonded atoms; over two atoms that aren't bonded. One of the lowest paths was then tried in DFT. A lower path, or another reaction altogether, may exist. Any barrier between the gas and the path's start wasn't searched for in DFT. Beside those counts, a second search from 31 new starts, with another learned potential, offered DFT two further paths.", "zero_point_terms": "They are harmonic, from the vibrations of 13 atoms at and around the reacting bonds, with all the others held."}, "known_errors": ["This sort of step hasn't been checked against measurements. Where 17 saddles from the same search were set against experiments, mostly for small molecules on silicon and metals, r²SCAN+rVV10's energy from the gas was off by 0.38 eV on average (70% of their mean size), and too low in 16.", "In a random 44 steps with a whole barrier, a harder search from another seed moved that by a mean 0.04 eV (3%), and lowered no highest saddle by over 0.05 eV, but in two it found only a barrier 0.3 or 0.5 eV (5 or 48%) higher. Of eight with a partial or stray path, it lowered one by 1.05 eV (75% of those barriers' mean). Of 11 with no barrier, it gave a saddle in one. ", "Energies are electronic ones, extrapolated to no smearing, with no zero-point, thermal or entropy terms and no spin–orbit coupling. They hold for this slab and coverage, and the slab's size wasn't varied for this case."], "doubts": ["A terminal OH can lean over to bridge two Hf at almost no change of energy, so an adsorbate can move it. On the like face of ZrO₂ every OH is bridging.", "Some of these results are doubtful; see the notes after them."], "reacting_bonds": {"mechanism_searched": "The molecule's Br is drawn towards Hf, but may end elsewhere. Its H is drawn towards O, but may end elsewhere.", "site_and_mechanism": "over two bonded atoms", "bonds_to_break": ["Br127–H128"], "pairs_that_the_search_drew_together": ["Hf106–Br127", "O111–H128"]}, "outcome": "No barrier was found along this path. DFT followed it downhill to the reacted state. It starts 0.15 eV below the reactants apart, with the gas's nearest atom 3.0 Å from one of the surface's. The gas can also stay whole, as the adsorbed complex, and the barrier from that is unknown.", "values": [{"quantity": "barrier from the path's start to its end", "definition": "No saddle was found, in r²SCAN+rVV10. The other methods didn't test that.", "eV": {"r²SCAN+rVV10": 0.0}}, {"quantity": "adsorption energy", "definition": "The energy of the adsorbed complex less that of the reactants apart. It's negative where the gas binds, before it reacts. Only places near the reacting sites were searched.", "eV": {"r²SCAN+rVV10": -0.62, "HSE06-D3(BJ)": -0.65, "rev-vdW-DF2": -0.52, "RPBE": 0.04, "ωB97M-V": -0.55}, "agreement": "The slab's 4 methods with dispersion agree on the sign, and span 0.13 eV, or 21% of r²SCAN+rVV10's value. RPBE, without dispersion, has the opposite sign to r²SCAN+rVV10.", "zero_point_term_to_add_eV": {"r²SCAN+rVV10": 0.04}}, {"quantity": "reaction energy", "definition": "The energy of the path's end less that of the reactants apart. It's negative where the step releases energy. The product is the minimum in which this path ends, and may not be the lowest.", "eV": {"r²SCAN+rVV10": -1.74, "HSE06-D3(BJ)": -1.82, "rev-vdW-DF2": -1.5, "RPBE": -0.94, "ωB97M-V": -1.72}, "agreement": "The slab's 4 methods with dispersion agree on the sign, and span 0.32 eV, or 18% of r²SCAN+rVV10's value. RPBE, without dispersion, has the same sign as r²SCAN+rVV10.", "zero_point_term_to_add_eV": {"r²SCAN+rVV10": 0.18}}], "states": {"about": "All of these are r²SCAN+rVV10's, unless a key names another method. An atom's number is its place in the cell, and a bonded neighbour is any atom within about 1.3 times the sum of the covalent radii, which at a saddle can be a mere contact. Energies count from the surface before the step, with any arriving gas far away. Stiff vibrations are the harmonic ones above 1300 cm⁻¹, of the atoms around the reacting bonds alone. A slab's gap and edges are those of the whole thin slab at its k-points, surface states and underside included, so they aren't the material's own. Where a molecule has no bound empty level, its LUMO is a state of its box. The dipole is the whole cell's, and is positive where its positive end is on top.", "in_order": [{"state": "the surface before the step", "is": "a minimum", "stiff_vibrations_per_cm": [3170], "bonded_neighbours_Å": {"Hf106": "O84 1.99, O94 2.05, O117 2.12, O86 2.13, O111 2.15, O112 2.23", "O111": "Hf106 2.15, Hf101 2.16, Hf98 2.19"}, "bader_charges_e": {"Hf106": 2.72, "O111": -1.38}, "gap_eV": {"r²SCAN+rVV10": 4.86, "HSE06-D3(BJ)": 5.98}, "band_edges_from_the_vacuum_eV": {"r²SCAN+rVV10": {"highest_filled": -7.01, "lowest_empty": -2.15}, "HSE06-D3(BJ)": {"highest_filled": -7.74, "lowest_empty": -1.76}}, "dipole_e_Å": 0.01}, {"state": "the arriving gas", "is": "a molecule of HBr", "lengths_Å": {"Br127–H128": 1.42}, "stiff_vibrations_per_cm": [2637], "bonded_neighbours_Å": {"Br127": "H128 1.42", "H128": "Br127 1.42"}, "bader_charges_e": {"Br127": -0.13, "H128": 0.13}, "homo_lumo_gap_eV": {"r²SCAN+rVV10": 6.8, "HSE06-D3(BJ)": 7.31}}, {"state": "the adsorbed complex", "is": "a minimum off the path, the lowest that was found with the gas whole, which may lie at another site", "energy_eV": -0.62, "lengths_Å": {"Br127–H128": 1.5, "Br127–Hf101": 3.21, "H128–O117": 1.67}, "stiff_vibrations_per_cm": [1731, 3082], "bonded_neighbours_Å": {"Hf101": "O80 2.00, O105 2.11, O113 2.12, O95 2.13, O111 2.16, O89 2.25, Br127 3.21", "O117": "H120 1.00, Hf106 2.18, Hf93 2.26", "Br127": "H128 1.50, Hf101 3.21", "H128": "Br127 1.50"}, "bader_charges_e": {"Hf101": 2.7, "O117": -1.32, "Br127": -0.34, "H128": 0.32, "sum over the atoms from the gas": -0.03}, "gap_eV": {"r²SCAN+rVV10": 4.74, "HSE06-D3(BJ)": 5.82}, "dipole_e_Å": -0.09, "other_bonds_since_the_reactants": "Hf101–Br127 formed"}, {"state": "the path's start", "is": "no minimum, but the point from which DFT's free relaxation began, as the potential's search placed it", "energy_eV": -0.15, "lengths_Å": {"Br127–H128": 1.42, "Hf106–Br127": 5.1, "O111–H128": 3.96}}, {"state": "the path's end", "is": "a minimum", "energy_eV": -1.74, "lengths_Å": {"Br127–H128": 2.71, "Hf106–Br127": 2.67, "O111–H128": 3.02}, "stiff_vibrations_per_cm": [1380, 3081, 3759], "bonded_neighbours_Å": {"Hf106": "O94 2.08, O84 2.11, O86 2.13, O111 2.19, O112 2.21, O117 2.25, Br127 2.67", "O111": "Hf101 2.07, Hf98 2.16, Hf106 2.19", "Br127": "Hf106 2.67", "H128": "O117 0.97"}, "bader_charges_e": {"Hf106": 2.69, "O111": -1.36, "Br127": -0.69, "H128": 0.6, "sum over the atoms from the gas": -0.09}, "gap_eV": {"r²SCAN+rVV10": 4.09, "HSE06-D3(BJ)": 4.99}, "dipole_e_Å": -0.21, "other_bonds_since_the_reactants": "O117–H128 and H120–O123 formed, and O117–H120 parted"}]}, "structures": {"about": "Positions in Å of the reacting groups and the atoms that hold them, with the vacuum along +z. The minima and saddles are r²SCAN+rVV10's. The slab is periodic in its plane, so two bonded atoms may be printed a cell apart.", "the path's start": "O84 -0.28 2.53 13.58; O86 -3.07 3.52 13.93; O94 -0.01 5.07 14.74; Hf98 -4.28 1.92 14.82; Hf101 -1.77 -0.47 14.82; Hf106 -1.26 3.47 15.04; O111 -2.21 1.57 15.42; O112 -2.34 5.34 15.57; O117 0.41 2.71 16.11; Br127 -2.53 2.32 19.84; H128 -1.26 2.29 19.19", "the path's end": "O84 -0.24 2.57 13.64; O86 -3.07 3.54 13.97; O94 0.01 5.06 14.88; Hf98 -4.27 1.91 14.81; Hf101 -1.78 -0.48 14.80; Hf106 -1.33 3.51 15.19; O111 -2.19 1.50 15.25; O112 -2.36 5.44 15.49; O117 0.54 2.67 16.14; Br127 -1.98 3.38 17.78; H128 0.26 2.13 16.89"}, "notes_on_the_results": {"doubts": ["By the path's end, O117–H120 parted too. The search didn't ask for that, and the energies include it."]}, "run_times": ["search for the step's paths with the learned potential PET-MAD and D3(BJ) (128 atoms): 1,797 s on 16 vCPUs (AMD EPYC).", "starts for a second search with the learned potential PET-MAD and D3(BJ) (128 atoms): 252 s on 8 vCPUs (Intel Xeon).", "searches for saddles and their ends with a learned potential, and not DFT (128 atoms): 12 s on one shared H100.", "single points on a second search's paths with the learned potential PET-MAD and D3(BJ) (128 atoms): 98 s on 4 vCPUs (AMD EPYC).", "r²SCAN+rVV10 relaxation, with the learned potential PET-MAD choosing the steps, 7 runs (126 to 128 atoms): 41 to 199 s each on 16 vCPUs (AMD EPYC, Intel Xeon).", "r²SCAN+rVV10 single point, with a search for lower electronic states, 9 runs (126 to 128 atoms): 95 to 280 s each on 16 vCPUs (AMD EPYC, Intel Xeon).", "r²SCAN+rVV10 relaxation of a molecule in the DFT code, with the learned potential PET-MAD choosing the steps (2 atoms): 13 s on 8 vCPUs (AMD EPYC).", "r²SCAN+rVV10 single point of a molecule in the DFT code, with a search for lower electronic states (2 atoms): 16 s on 8 vCPUs (AMD EPYC).", "r²SCAN+rVV10 search for saddles and their ends in the DFT code, with the learned potential PET-MAD choosing the steps (128 atoms): 319 s on 16 vCPUs (AMD EPYC).", "search for the lowest product with the learned potential PET-MAD and D3(BJ) (128 atoms): 549 s on 16 vCPUs (AMD EPYC).", "rev-vdW-DF2 single point, with a search for lower electronic states, 2 runs (126 to 128 atoms): 53 to 243 s each on 16 vCPUs (AMD EPYC, Intel Xeon).", "RPBE single point, with a search for lower electronic states, 2 runs (126 to 128 atoms): 41 to 166 s each on 16 vCPUs (AMD EPYC, Intel Xeon).", "HSE06-D3(BJ) single point, with a search for lower electronic states (128 atoms): 449 s on 16 vCPUs (AMD EPYC).", "ωB97M-V single point, with a search for lower electronic states (128 atoms): 2,100 s on 16 vCPUs (AMD EPYC).", "rev-vdW-DF2 single point of a molecule in the DFT code, with a search for lower electronic states (2 atoms): 11 s on 8 vCPUs (AMD EPYC).", "RPBE single point of a molecule in the DFT code, with a search for lower electronic states (2 atoms): 6 s on 8 vCPUs (AMD EPYC).", "HSE06-D3(BJ) single point of a molecule in the DFT code, with a search for lower electronic states (2 atoms): 13 s on 8 vCPUs (AMD EPYC).", "ωB97M-V single point of a molecule in the DFT code, with a search for lower electronic states (2 atoms): 33 s on 8 vCPUs (AMD EPYC).", "HSE06-D3(BJ) single point, with a search for lower electronic states (126 atoms): 23 s on one H200.", "ωB97M-V single point, with a search for lower electronic states (126 atoms): 50 s on one H200.", "rev-vdW-DF2 single points on 2 structures in the DFT code, with a search for lower electronic states (128 atoms): 155 s on 16 vCPUs (AMD EPYC).", "RPBE single points on 2 structures in the DFT code, with a search for lower electronic states (128 atoms): 159 s on 16 vCPUs (AMD EPYC).", "HSE06-D3(BJ) single points on 2 structures in the DFT code, with a search for lower electronic states (128 atoms): 48 s on one H200.", "ωB97M-V single points on 2 structures in the DFT code, with a search for lower electronic states (128 atoms): 108 s on one H100.", "r²SCAN+rVV10 force constants by finite differences in the DFT code, 3 runs (126 to 128 atoms): 1,272 to 1,576 s each on 16 vCPUs (AMD EPYC 9755, Intel Xeon 6975P-C).", "r²SCAN+rVV10 force constants by finite differences in the DFT code (2 atoms): 20 s on 8 vCPUs (AMD EPYC)."]}